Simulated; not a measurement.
{"material": "amorphous SiO₂/largely crystalline HfO₂ with an oxide layer of Te", "family": "dipole layers between amorphous silica and largely crystalline hafnia", "design": {"dopant": "Te", "codopant": null, "share": 50}, "added_cations_1e14_per_cm2": {"Te": 7.26}, "method": "Learned potentials made this structure. NEP89 quenched the two films, and PET-MAD relaxed them, and then, with every mass set to 25 u, melted the middle of the stack at 5000 K, held it at 3200 K for 4.5 ps, cooled it to 1400 K in 9 ps and then to 100 K, and relaxed it. r²SCAN at 500 eV (PAW, Γ point, dipole correction) then relaxed it for up to 12 steps, towards 0.12 eV/Å. Atoms tagged 0 stayed where the potentials put them, and those tagged 2 moved as one body. The undoped stacks' and crystalline oxides' values were calculated beforehand in the DFT code, with the same PAW files. A threshold shift is the vacuum step of a blank, which is the same stack with a layer of HfO₂, less this stack's.", "check_against_measurements": "This method missed its check: for six elements, differences between mean shifts were 0.32 V off, where 0.25 was allowed and predicting no change gives 0.44. That supports a large change's direction, and not its size. The other quantities are unchecked. No measured shift was compared for Te.", "limits": "There is no silicon channel, gate metal or fixed charge, and the layer was put at the interface by hand. The potentials have no explicit long-range electrostatics. PET-MAD's energies favour large dipoles more than r²SCAN's do, so it probably exaggerates differences between layers. The slab's free faces can set its gap. The melt's height is fixed by an assumed volume for each oxide, which the added thickness mostly repeats.", "note": "This is one small glass. Its step scatters from glass to glass by 0.6 to 1.2 V, depending on the layer, so only the mean of many is a prediction. A state's shares are as the DFT code divides it among the atoms, and another division would give other shares.", "zero_of_the_shifts": "The blank only adds HfO₂ to HfO₂, which should shift nothing, yet its vacuum step lies 0.26 ± 0.05 V from that of the stack with no layer, for an unknown cause. So the zero of these shifts is unsure by about that much, and those from the blank were mostly more negative than the measured ones.", "threshold_shift_of_all_cells_V": {"mean": -0.907, "standard_error": 0.072, "cells": 128, "mean_from_the_stack_with_no_layer": -0.642}, "r2SCAN": {"vacuum_step_hafnia_less_silica_eV": -0.591, "slab_gap_eV": 3.497, "highest_filled_state_shares": {"O": 0.92, "Si": 0.0, "Hf": 0.04, "Te": 0.04}, "lowest_empty_state_shares": {"O": 0.43, "Si": 0.0, "Hf": 0.13, "Te": 0.44}, "threshold_shift_V": -0.177, "largest_force_left_eV_per_angstrom": 0.114, "dopants": {"Te": {"effective_coordination_number": 3.37, "oxygen_bond_angstrom": 1.935, "share_of_its_oxygens_on_Si": 0.37, "share_of_its_oxygens_on_Hf": 0.56}}, "Si_O_Si_bridges": 41, "oxygens_on_one_Si": 14, "O_O_bonds": 0}, "structure_from_the_learned_potentials": {"cell_angstrom": [10.5, 10.5, 30.0], "elements": "O Si Si O O Si Si O O Si O O O O O O Si Si O O O O O Si O O O O O Si O O Si Si Si O O O O O Si O Si O O Si O Si O O O O O O Si Si Si O Si O Si O O O O O Si Si Si O O O O O Hf O O O O O Hf O Hf O Hf O O O O Hf O O O O O Hf O Hf Hf O Hf O O Hf Hf O O O O Hf O O Hf O O Hf Hf O Hf Hf O Hf Hf O O O Hf O O O O Hf O Hf O O Hf Hf O O O O O O O Te O O O O O O Te O O O Te O Te Te O Te Te O O O Te O", "tags": "100010010110110111110011000011111010011100101100100110011100101100100111222212212121221211222221122221211212112212211212111111212112211222111111111111111111111111111111", "positions_angstrom": [[0.041, 4.057, 10.021], [0.858, 0.258, 6.581], [0.683, 7.931, 6.234], [0.767, 7.976, 7.864], [0.551, 3.025, 19.259], [5.648, 7.048, 6.488], [1.409, 3.101, 6.646], [1.886, 7.575, 12.5], [6.904, 7.275, 5.436], [3.682, 2.463, 11.543], [9.789, 9.156, 9.58], [8.52, 2.298, 8.109], [10.275, 6.95, 13.888], [3.513, 1.264, 12.588], [2.857, 6.079, 7.953], [3.784, 3.787, 12.5], [10.069, 5.609, 9.99], [3.581, 6.595, 16.666], [8.294, 9.455, 11.888], [1.696, 9.284, 10.358], [10.346, 3.455, 6.388], [1.143, 9.414, 5.7], [7.219, 9.332, 14.549], [8.34, 9.556, 10.222], [4.306, 6.373, 5.832], [8.108, 4.556, 6.887], [7.948, 8.412, 7.52], [8.141, 2.042, 5.636], [5.848, 0.169, 12.805], [8.787, 1.961, 9.69], [10.374, 1.664, 9.958], [1.06, 6.278, 9.773], [4.475, 5.056, 11.755], [8.178, 8.204, 5.9], [4.262, 10.43, 13.126], [1.36, 10.481, 8.104], [1.685, 6.778, 5.706], [2.319, 2.524, 10.663], [6.879, 9.042, 9.565], [3.541, 7.99, 17.525], [8.206, 0.493, 6.189], [6.148, 6.028, 7.636], [9.102, 6.194, 12.954], [6.993, 0.261, 7.284], [8.735, 4.831, 16.279], [2.652, 8.407, 11.361], [1.627, 2.932, 8.234], [8.802, 3.104, 6.712], [8.053, 0.584, 9.893], [5.395, 8.51, 7.217], [6.852, 3.969, 9.138], [6.766, 1.467, 15.61], [3.373, 7.537, 10.173], [9.749, 0.4, 6.704], [2.838, 5.842, 6.359], [1.03, 2.791, 9.732], [6.465, 3.405, 10.584], [6.04, 4.699, 11.466], [6.639, 9.308, 7.953], [1.596, 1.596, 6.013], [9.616, 4.271, 15.054], [2.412, 4.269, 6.074], [3.79, 9.263, 12.119], [6.718, 5.353, 14.682], [9.667, 7.594, 5.71], [8.064, 9.692, 5.195], [2.681, 6.222, 9.543], [0.899, 9.18, 8.955], [7.376, 5.182, 8.205], [8.736, 5.799, 9.025], [9.084, 4.696, 13.566], [3.549, 5.114, 10.393], [4.544, 6.539, 22.994], [4.214, 8.288, 24.805], [3.066, 10.039, 24.379], [7.023, 4.789, 24.759], [5.877, 4.741, 21.065], [9.467, 8.292, 24.802], [7.066, 10.042, 22.799], [7.655, 7.664, 16.577], [0.402, 1.289, 23.272], [0.643, 1.232, 21.098], [5.659, 4.788, 23.28], [0.672, 4.745, 15.186], [3.069, 3.038, 24.376], [1.771, 4.794, 24.755], [9.532, 2.637, 14.987], [7.072, 6.533, 22.797], [9.633, 6.125, 11.44], [2.067, 10.002, 20.725], [4.542, 3.039, 22.986], [4.54, 10.041, 22.994], [9.793, 6.542, 22.989], [1.77, 1.289, 24.745], [9.466, 4.794, 24.805], [7.539, 9.798, 20.643], [5.56, 9.291, 16.867], [8.322, 6.539, 24.382], [5.657, 1.291, 23.284], [9.464, 1.285, 24.8], [8.32, 3.04, 24.387], [3.212, 8.197, 20.56], [1.816, 3.043, 22.793], [1.982, 3.111, 20.638], [4.631, 1.312, 19.542], [7.072, 3.039, 22.801], [1.032, 7.314, 18.763], [9.792, 3.043, 22.997], [5.84, 1.386, 21.211], [4.761, 8.441, 19.312], [9.786, 10.039, 22.984], [7.025, 8.288, 24.751], [7.006, 5.71, 16.794], [1.816, 10.036, 22.792], [1.821, 6.538, 22.792], [7.199, 2.939, 20.719], [4.57, 4.615, 19.197], [4.211, 1.293, 24.805], [1.756, 6.671, 20.67], [3.068, 6.538, 24.38], [3.158, 1.22, 20.946], [9.832, 1.25, 19.416], [7.132, 6.465, 20.586], [5.572, 6.564, 19.011], [8.514, 4.731, 20.913], [7.85, 5.635, 18.701], [0.407, 4.793, 23.278], [5.886, 8.194, 21.091], [1.773, 8.291, 24.749], [8.732, 10.064, 18.999], [8.378, 7.978, 20.596], [8.32, 10.038, 24.381], [7.023, 1.293, 24.76], [3.604, 9.932, 16.696], [0.762, 8.357, 21.238], [4.213, 4.785, 24.8], [0.406, 8.292, 23.274], [5.655, 8.29, 23.28], [10.007, 1.071, 17.267], [5.857, 2.936, 19.238], [3.124, 5.086, 20.508], [3.491, 10.154, 18.855], [3.407, 5.356, 17.653], [3.367, 2.943, 19.175], [4.402, 1.366, 17.154], [9.562, 4.621, 19.273], [8.4, 1.23, 20.883], [5.056, 6.541, 15.993], [7.686, 6.965, 12.895], [0.81, 10.143, 19.139], [5.12, 2.436, 10.69], [0.685, 4.895, 21.084], [5.284, 2.545, 15.879], [4.549, 6.291, 12.792], [5.847, 3.985, 17.008], [8.574, 2.98, 19.038], [7.39, 9.544, 16.521], [9.53, 10.415, 14.748], [0.26, 8.816, 17.886], [0.154, 1.186, 15.54], [2.442, 6.857, 15.44], [7.728, 0.191, 13.299], [6.03, 6.919, 13.983], [3.883, 10.203, 14.689], [1.568, 9.604, 16.653], [5.986, 10.084, 19.363], [1.53, 6.097, 13.914], [7.95, 2.78, 10.893]]}, "structure_after_r2SCAN": {"cell_angstrom": [10.5, 10.5, 30.0], "elements": "O Si Si O O Si Si O O Si O O O O O O Si Si O O O O O Si O O O O O Si O O Si Si Si O O O O O Si O Si O O Si O Si O O O O O O Si Si Si O Si O Si O O O O O Si Si Si O O O O O Hf O O O O O Hf O Hf O Hf O O O O Hf O O O O O Hf O Hf Hf O Hf O O Hf Hf O O O O Hf O O Hf O O Hf Hf O Hf Hf O Hf Hf O O O Hf O O O O Hf O Hf O O Hf Hf O O O O O O O Te O O O O O O Te O O O Te O Te Te O Te Te O O O Te O", "tags": "100010010110110111110011000011111010011100101100100110011100101100100111222212212121221211222221122221211212112212211212111111212112211222111111111111111111111111111111", "positions_angstrom": [[-0.074, 4.021, 9.927], [0.858, 0.258, 6.581], [0.683, 7.931, 6.234], [0.767, 7.976, 7.864], [0.452, 2.761, 18.781], [5.648, 7.048, 6.488], [1.409, 3.101, 6.646], [1.811, 7.675, 12.476], [6.904, 7.275, 5.436], [3.65, 2.426, 11.445], [9.802, 9.134, 9.568], [8.52, 2.298, 8.109], [10.085, 6.958, 13.743], [3.488, 1.152, 12.374], [2.857, 6.079, 7.953], [3.77, 3.707, 12.456], [10.036, 5.597, 9.922], [3.384, 6.433, 16.305], [8.338, 9.434, 11.837], [1.737, 9.288, 10.32], [10.346, 3.455, 6.388], [1.143, 9.414, 5.7], [7.32, 9.324, 14.422], [8.344, 9.526, 10.19], [4.306, 6.373, 5.832], [8.108, 4.556, 6.887], [7.948, 8.412, 7.52], [8.141, 2.042, 5.636], [5.884, 0.175, 12.678], [8.773, 1.933, 9.679], [10.359, 1.63, 9.946], [1.055, 6.194, 9.748], [4.455, 4.979, 11.712], [8.178, 8.204, 5.9], [4.317, 10.374, 12.917], [1.36, 10.481, 8.104], [1.685, 6.778, 5.706], [2.244, 2.563, 10.656], [6.871, 9.014, 9.556], [3.346, 7.814, 17.171], [8.206, 0.493, 6.189], [6.148, 6.028, 7.636], [8.918, 6.212, 12.798], [6.993, 0.261, 7.284], [8.572, 4.689, 16.065], [2.655, 8.38, 11.316], [1.627, 2.932, 8.234], [8.802, 3.104, 6.712], [8.05, 0.547, 9.832], [5.395, 8.51, 7.217], [6.852, 3.969, 9.138], [6.717, 1.458, 15.448], [3.34, 7.457, 10.163], [9.749, 0.4, 6.704], [2.838, 5.842, 6.359], [0.974, 2.784, 9.705], [6.444, 3.36, 10.555], [6.024, 4.621, 11.477], [6.639, 9.308, 7.953], [1.596, 1.596, 6.013], [9.482, 4.219, 14.826], [2.412, 4.269, 6.074], [3.905, 9.154, 11.961], [6.719, 5.477, 14.47], [9.667, 7.594, 5.71], [8.064, 9.692, 5.195], [2.668, 6.151, 9.534], [0.899, 9.18, 8.955], [7.376, 5.182, 8.205], [8.716, 5.84, 8.969], [8.928, 4.691, 13.359], [3.559, 5.032, 10.332], [4.38, 6.313, 22.549], [4.05, 8.062, 24.36], [2.901, 9.813, 23.934], [6.859, 4.563, 24.314], [5.727, 4.541, 20.606], [9.303, 8.066, 24.357], [6.902, 9.816, 22.354], [7.539, 7.613, 16.429], [0.238, 1.063, 22.828], [0.49, 0.996, 20.652], [5.494, 4.562, 22.836], [0.523, 4.735, 14.955], [2.904, 2.812, 23.932], [1.607, 4.568, 24.31], [9.495, 2.583, 14.696], [6.907, 6.307, 22.352], [9.601, 6.142, 11.344], [1.915, 9.778, 20.287], [4.378, 2.813, 22.541], [4.376, 9.816, 22.55], [9.629, 6.316, 22.544], [1.605, 1.063, 24.3], [9.302, 4.568, 24.361], [7.391, 9.595, 20.244], [5.366, 9.048, 16.526], [8.158, 6.313, 23.937], [5.492, 1.065, 22.839], [9.3, 1.059, 24.356], [8.156, 2.814, 23.942], [3.058, 7.96, 20.097], [1.652, 2.817, 22.348], [1.839, 2.887, 20.195], [4.494, 1.111, 19.147], [6.908, 2.814, 22.356], [0.877, 7.108, 18.307], [9.628, 2.817, 22.552], [5.718, 1.15, 20.776], [4.634, 8.218, 18.877], [9.622, 9.813, 22.539], [6.861, 8.063, 24.306], [6.826, 5.657, 16.551], [1.652, 9.81, 22.347], [1.656, 6.313, 22.348], [7.076, 2.732, 20.285], [4.437, 4.398, 18.766], [4.047, 1.068, 24.36], [1.604, 6.457, 20.222], [2.904, 6.312, 23.935], [3.002, 1.018, 20.529], [9.699, 1.034, 18.987], [7.013, 6.259, 20.192], [5.495, 6.353, 18.488], [8.396, 4.502, 20.509], [7.787, 5.483, 18.374], [0.243, 4.567, 22.833], [5.72, 7.962, 20.643], [1.609, 8.065, 24.304], [8.605, 9.818, 18.59], [8.229, 7.787, 20.243], [8.156, 9.812, 23.936], [6.858, 1.067, 24.315], [3.444, 9.779, 16.366], [0.615, 8.14, 20.787], [4.049, 4.559, 24.355], [0.242, 8.067, 22.829], [5.49, 8.064, 22.836], [9.798, 0.847, 16.824], [5.747, 2.71, 18.808], [2.975, 4.889, 20.064], [3.364, 9.956, 18.488], [3.216, 5.176, 17.261], [3.252, 2.744, 18.763], [4.284, 1.209, 16.816], [9.451, 4.413, 18.858], [8.265, 1.019, 20.442], [4.857, 6.41, 15.615], [7.508, 6.969, 12.601], [0.673, 9.916, 18.675], [5.076, 2.421, 10.578], [0.524, 4.659, 20.624], [5.168, 2.418, 15.588], [4.461, 6.262, 12.676], [5.635, 3.918, 16.684], [8.463, 2.781, 18.624], [7.198, 9.468, 16.405], [9.706, 10.424, 14.189], [0.128, 8.595, 17.421], [0.14, 1.156, 15.219], [2.252, 6.755, 15.12], [7.793, 0.204, 13.192], [5.904, 6.992, 13.791], [3.852, 10.144, 14.442], [1.433, 9.436, 16.232], [5.881, 9.864, 18.916], [1.303, 6.058, 13.631], [7.915, 2.72, 10.876]]}, "run_times": ["melt and quench of 2 cells with the learned potential PET-MAD, 64 runs (168 atoms): 2,813 to 6,024 s each on 4 vCPUs (AMD EPYC, Intel Xeon).", "r²SCAN relaxation, 128 runs (168 atoms): 122 to 810 s each on 16 vCPUs (AMD EPYC, Intel Xeon).", "HSE06 single point, 4 runs (168 atoms): 427 to 714 s each on 16 vCPUs (AMD EPYC, Intel Xeon)."]}